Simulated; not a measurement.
{"formula": "Ca2PdGa", "space_group": "P2_1/m", "property": "plasma frequency and Fermi velocity", "method": {"name": "r²SCAN", "program": "The DFT code and BoltzTraP2 26.3.1", "known_error": "In our tests on 28 metals, its plasma frequencies missed the measured ones by 13% in the median and were mostly too high, most of all in the magnets Fe and FeSn, at 1.7 and 2.6 times the measured."}, "notes": ["BoltzTraP2 interpolated the bands from 720 irreducible k-points. The sums over the Fermi surface are at 300 K, without spin–orbit coupling. The plasma frequency is Drude's, unscreened. All electrons are taken to have one mean free path λ, which isn't calculated. Correlations that make electrons heavier are left out.", "These are the figures of the magnetic order that is given, and can change much with that order."], "caution": "The crystal's structure or ground state is in some doubt; see the notes after the results.", "values": {"plasma_frequency_eV": 3.41, "rms_fermi_velocity_1e5_m_per_s": 4.78, "resistivity_times_mean_free_path_1e-16_ohm_m2": 23.0, "lowest_plasma_frequency_eV": 1.85, "highest_plasma_frequency_eV": 4.93, "resistivity_times_mean_free_path_along_best_axis_1e-16_ohm_m2": 12.2, "resistivity_times_mean_free_path_along_worst_axis_1e-16_ohm_m2": 57.5, "spin_polarisation_of_current_percent": -18}, "structure": {"cell": {"a": 5.777, "b": 4.298, "c": 8.476, "beta": 105.68}, "sites": [["Ca", "2e", 0.2083, 0.25, 0.4291], ["Ca", "2e", 0.7207, 0.25, 0.9276], ["Pd", "2e", 0.1619, 0.25, 0.7804], ["Ga", "2e", 0.656, 0.25, 0.2786]], "relaxed_in": "r²SCAN", "starting_structure": "a calculated one from the Alexandria database"}, "ground_state": {"method": "r²SCAN", "program": "dft", "energy_above_hull_meV_per_atom": 46, "magnetic_order": "ferromagnetic", "kind_of_order_is_decided_in_this_method": false}, "notes_on_the_results": {"notes": ["The plasma frequency is 4.93 eV along b, 2.66 at 2° from [101] and 1.85 at 22° from a, with a root mean square of 3.41.", "The resistivity times λ is 12.2 × 10⁻¹⁶ Ω m² along b, 32.2 along [101] and 57.5 at 22° from [10−1], with a harmonic mean of 23.0.", "The mean plasma frequency is 2.18 eV for the majority spin and 2.62 eV for the minority spin, which add in squares. In these sums the two spins have 0.19 and 0.30 states per eV and atom, with root-mean-square velocities of 4.91 and 4.69 × 10⁵ m/s. With one relaxation time, the current's spin polarisation is 18%, in favour of the minority spin.", "The remaining notes are on the crystal's structure and ground state.", "The magnetic order is undecided, since a rougher run with opposed spins, which are slight within the atomic spheres, ended near or below parallel spins and wasn't followed up. DFT often gives a metal weak moments that the real one lacks, so this one's may not be real."]}, "run_times": {"this_property": ["r²SCAN single point with band energies, 5 runs (8 atoms, 432 k-points, spin-polarised): from 32 s (bands at 112 k-points) to 40 s (bands at 720 k-points) on 16 vCPUs (AMD EPYC), summing to 3.0 min.", "BoltzTraP2, band interpolation and Boltzmann transport, 3 runs (8 atoms, 11 bands): from 6 s (112 irreducible k-points) to 10 s (720 irreducible k-points) on 4 vCPUs (AMD EPYC), summing to 23 s.", "Together these used 50 vCPU-minutes."]}}